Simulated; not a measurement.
{"formula": "MgH2", "space_group": "P4_2/mnm", "property": "relaxed structure and ground state", "method": {"name": "r²SCANh", "program": "dft", "in_general": "The crystal is relaxed with density functional theory in a plane-wave PAW code, using r²SCANh, a hybrid of r²SCAN with a tenth of exact exchange, with spin. DFT starts from a learned potential's guess (PET-MAD or PET-OMat) where that lies near the starting structure, and from the starting structure too where the guess goes far. A few collinear magnetic orders are tried wherever a moment survives, and the relaxation keeps the starting symmetry unless such an order lowers it. All this is at 0 K, for perfectly ordered crystals, without zero-point energy, spin–orbit coupling, a Hubbard U or long-range dispersion forces. Here r²SCAN relaxes each crystal first and searches its magnetic orders. r²SCANh then relaxes it again on a coarser k-mesh, and its energy is corrected to the usual mesh by the change that r²SCAN shows between the two. That leaves an error of about 2 meV per atom in an insulator, and up to 20 in a metal. Where both functionals give a crystal no moments and a gap of over 0.15 eV, and r²SCAN shows that the coarser mesh displaces its structure, that is corrected in the same way."}, "structure": {"cell": {"a": 4.478, "c": 2.994}, "sites": [["Mg", "2a", 0, 0, 0], ["H", "4f", 0.3047, 0.3047, 0]], "relaxed_in": "r²SCANh", "starting_structure": "a measured one from the Crystallography Open Database", "before_relaxation": {"space_group": "P4_2/mnm", "cell": {"a": 4.517, "c": 3.021}, "sites": [["Mg", "2a", 0, 0, 0], ["H", "4f", 0.306, 0.306, 0]]}}, "values": {"volume_Å3_per_atom": 10.0, "density_g_per_cm3": 1.46, "formation_energy_eV_per_atom": -0.274, "band_gap_eV": 5.03, "least_direct_gap_eV": 5.94, "magnetic_order": "none"}, "measured": ["Measured at an unlisted temperature: a = 4.517 Å and c = 3.021 Å (Ellinger et al., Journal of the American Chemical Society 77, 2647, 1955; COD 4124639). The relaxed volume is 2.6% smaller. In the measured cell, the relaxed fractional coordinates put every atom within 0.01 Å of its measured place."], "notes_on_the_results": {"notes": ["Relaxed MgH₂: space group P4_2/mnm, 6 atoms in the primitive cell, 10.00 Å³ per atom, 1.46 g/cm³", "Neighbours: Mg has 6 H (2 at 1.93 and 4 at 1.94 Å) [MgH₆ octahedron, angles 79 to 101°]. H has 3 Mg (1 at 1.93 and 2 at 1.94 Å). The shortest Mg–Mg distance is 2.99 Å.", "Formation energy: −0.274 eV per atom, from hcp Mg (space group P6_3/mmc) and H₂ molecules.", "Magnetism: no moments.", "r²SCAN had relaxed the crystal to 10.04 Å³ per atom.", "Band gap (r²SCANh): 5.03 eV, indirect, from a point near k = (0.14, 0.14, 0.04) to a point near k = (0.4, 0.4, 0.5). The least direct gap is 5.94 eV, at a point near k = (0.36, 0.36, 0.5). On this structure r²SCAN's gap is 4.39 eV, and its least direct gap is 5.27 eV. Here k is in the reciprocal axes of the conventional cell."]}, "run_times": {"this_calculation": ["r²SCAN single point, 4 runs (6 atoms): from 2 s (576 k-points) to 5 s (144 k-points, spin-polarised) on 4 vCPUs, summing to 11 s.", "r²SCAN relaxation (6 atoms, 144 k-points, 5 steps): 6 s on 4 vCPUs (Intel Xeon Platinum 8488C).", "r²SCANh relaxation (6 atoms, 54 k-points, 3 steps): 7 s on 16 vCPUs (AMD EPYC).", "r²SCAN single point with band energies, 3 runs (6 atoms, 144 k-points): from 1 s (bands at 21 k-points) to 3 s (bands at 7 k-points) on 4 vCPUs, summing to 7 s.", "r²SCANh single point with band energies (6 atoms, 108 k-points, bands at 5 k-points): 8 s on 16 vCPUs (AMD EPYC).", "Together these used 5.6 vCPU-minutes."]}}